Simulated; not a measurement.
{"formula": "DyPd2Si", "space_group": "Pnma", "property": "orbital make-up of the electronic states", "method": {"name": "r²SCAN, with Löwdin's projections of the states", "program": "our DFT code", "known_error": "In our tests on 61 crystals, our DFT code and VASP agreed within 0.05 eV on a centre and 1 point on a share nine times in ten, but another choice of orbitals often changes a share by 10 to 60% of itself, and typically moves a centre by 0.1 eV, or by 0.3 for an early metal's d and 0.7 for a metal's p."}, "notes": ["Our DFT code projects the states on free atoms' orbitals, made orthogonal by Löwdin's method, and our own script averages over energy, so counts and shares are approximate.", "A shell's centre is the mean energy of the middle 80% of its filled states, over all its element's atoms, and its marks are the means around their 10% and 90% points. Its count includes its share of the bonds, so a formally empty shell has one too.", "Energies are from the Fermi level, and states are counted down to −12 eV, or −17 for Dy 5d and Si 3p. A shell may have gaps between its marks, so its centre is a mean and needn't be a level. Weight in a distant band can pull a mark far out, and the centre too.", "Densities of states are of both spins, and are converged to about 5%, except beside narrow peaks and in dips. Those at the Fermi level are averaged over about 0.1 eV, so beside a steep edge they take in its tail.", "The rest of the states lies in shells that aren't named, such as most elements' outer s, or in no orbital, as between the atoms. Most metals' empty p shells aren't projected on, so their neighbours' counts and shares take in part of that weight.", "The d shell of Dy is wide enough to take in part of the neighbours' states, so its weight in the filled states and at the Fermi level can be too high.", "The remaining notes are on the crystal's structure and ground state.", "Dy is calculated as trivalent, with its 4f electrons held in the core, so their moment and levels are left out. Its PAW file is pslibrary's, regenerated with an added f projector that was set by agreement with VASP."], "structure": {"cell": {"a": 7.306, "b": 6.921, "c": 5.509}, "sites": [["Dy", "4c", 0.0289, 0.25, 0.1434], ["Pd", "8d", 0.1773, 0.0517, 0.5932], ["Si", "4c", 0.3771, 0.25, 0.8563]], "relaxed_in": "r²SCAN", "starting_structure": "a calculated one from the Materials Project"}, "values": {"filled_shells": {"Dy 5d": {"electrons_per_atom": 2.0, "centre_eV": -2.95, "lower_mark_eV": -6.8, "upper_mark_eV": -0.5}, "Pd 4d": {"electrons_per_atom": 9.3, "centre_eV": -3.77, "lower_mark_eV": -5.4, "upper_mark_eV": -2.2}, "Si 3p": {"electrons_per_atom": 3.0, "centre_eV": -3.63, "lower_mark_eV": -6.0, "upper_mark_eV": -0.8}}, "states_at_the_fermi_level_per_eV_per_atom": 0.34, "mean_states_per_eV_per_atom_in_ranges_from_the_fermi_level": {"−1.5 to 0 eV": 0.42, "−0.3 to 0 eV": 0.32, "0 to 0.3 eV": 0.44, "0 to 1.5 eV": 0.44}, "shares_at_the_fermi_level_percent": {"Dy 5d": 34, "Si 3p": 25, "Pd 4d": 22, "the rest": 19}, "states_at_the_fermi_level_per_eV_per_atom_of_its_element": {"Dy 5d": 0.46, "Pd 4d": 0.15, "Si 3p": 0.34}}, "ground_state": {"method": "r²SCAN", "program": "our DFT code", "energy_above_hull_meV_per_atom": 0, "magnetic_order_without_4f_moments": "none"}, "notes_on_the_results": {"notes": ["Within 1.5 eV of the Fermi level the density of states, per eV and atom and averaged over about 0.1 eV, is highest (0.54) at −0.75 eV. Within 1.5 eV of the Fermi level it is lowest (0.29) at −0.40 eV."]}, "run_times": {"this_property": ["Our DFT code, r²SCAN single point with density of states (16 atoms, 175 k-points, 1,080-point k-mesh for the density of states): 54 s on 16 vCPUs (AMD EPYC)."]}}